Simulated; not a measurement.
{"formula": "C13H12F3IN2", "space_group": "P-1", "property": "band gap", "method": {"name": "HSE06, without phonons or spin–orbit coupling, but for the values that name the coupling", "program": "dft", "known_error": "In our tests on crystals of molecules or rare-gas atoms, HSE06's gap was 2 to 4.6 eV narrower than our G₀W₀'s and 3.8 narrower than one measured band gap, though 0.3 above one edge of absorption."}, "notes": ["HSE06's band edges were sought on its k-mesh, at points where the ground state's bands lie at or near their edges, and where its own levels pointed to a narrower gap. So a place that symmetry doesn't fix is usually taken from those bands, and is only rough.", "The change that spin–orbit coupling makes to the gap is from HSE06 made self-consistent with it.", "Coordinates of k are in the reciprocal axes of the conventional cell."], "values": {"band_gap_eV": 4.38, "gap_type": "indirect", "valence_top_at": "zone-boundary point k = (0.5, 0, 0)", "conduction_bottom_at": "near k = (0.25, 0.5, 0)", "least_direct_gap_eV": 4.43, "least_direct_gap_at": "near k = (0.39, 0.2, −0.19)", "band_gap_with_spin_orbit_eV": 4.38, "least_direct_gap_with_spin_orbit_eV": 4.43}, "structure": {"cell": {"a": 7.228, "b": 9.194, "c": 10.394, "alpha": 73.44, "beta": 83.01, "gamma": 79.34}, "sites": [["C", "2i", -0.0034, 0.3697, 0.1903], ["C", "2i", 0.0215, 0.6861, 0.381], ["C", "2i", 0.0445, 0.1997, 0.8892], ["C", "2i", 0.0412, 0.0967, 0.2865], ["C", "2i", 0.0825, 0.7616, 0.7345], ["C", "2i", 0.1405, 0.763, 0.1482], ["C", "2i", 0.1709, 0.7072, 0.284], ["C", "2i", 0.1613, 0.2769, 0.6588], ["C", "2i", 0.1839, 0.3528, 0.1435], ["C", "2i", 0.1962, 0.219, 0.7931], ["C", "2i", 0.2269, 0.0938, 0.2356], ["C", "2i", 0.3403, 0.8903, 0.6112], ["C", "2i", 0.3868, 0.6047, 0.7075], ["H", "2i", -0.0074, -0.0099, 0.3412], ["H", "2i", 0.0712, 0.1547, 0.9948], ["H", "2i", 0.0863, 0.5166, 0.8309], ["H", "2i", 0.2449, 0.4533, 0.0848], ["H", "2i", 0.261, 0.9528, 0.5232], ["H", "2i", 0.3224, 0.9849, 0.2518], ["H", "2i", 0.3403, 0.1908, 0.822], ["H", "2i", 0.3418, 0.5312, 0.6549], ["H", "2i", 0.3369, 0.9677, 0.6748], ["H", "2i", 0.3892, 0.5448, 0.8147], ["H", "2i", 0.4861, 0.858, 0.5768], ["H", "2i", 0.4703, 0.3769, 0.3305], ["N", "2i", 0.2647, 0.7524, 0.6855], ["N", "2i", 0.3014, 0.2183, 0.1648], ["I", "2i", 0.3755, 0.7832, 0.0051], ["F", "2i", 0.0537, 0.6323, 0.511], ["F", "2i", 0.3034, 0.2979, 0.5628], ["F", "2i", 0.3451, 0.674, 0.3272]], "relaxed_in": "r²SCAN+rVV10", "starting_structure": "a measured one from the Crystallography Open Database"}, "ground_state": {"method": "r²SCAN+rVV10", "program": "dft", "energy_above_hull_meV_per_atom": 329, "band_gap_eV": 3.59, "band_gap_with_spin_orbit_eV": 3.59, "magnetic_order": "none"}, "run_times": {"this_property": ["HSE06 single point with band energies, 2 runs (62 atoms, 8 k-points): 20 s (bands at 7 k-points) and 21 s (bands at 3 k-points) on 32 vCPUs (AMD EPYC).", "HSE06+SOC single point with band energies (62 atoms, 8 k-points, bands at 3 k-points): 96 s on 32 vCPUs (AMD EPYC).", "Together these used 73 vCPU-minutes."]}}